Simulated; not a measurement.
{"property": "core-level binding energies and their shifts (XPS)", "surface": "Si₀.₅Ge₀.₅(100)-(2×1), with one Cl on each dimer atom", "species": "InMe3 (trimethylindium), after a reaction on the surface. It is split into CH3ClIn (with Cl from the slab, bonded to the surface's Si) and C2H6 (with no bond to the surface). Within the adsorbate 2 In–C bonds opened and 1 C–C bond formed. Within the slab 1 Si–Cl bond opened.", "structure_from": "r²SCAN+rVV10 in our DFT code relaxed it, after a search with a learned potential. That search was for the whole adsorbate and met this product on the way, so other products may lie lower, and the barrier to it wasn't calculated. In that functional it lies at -1.83 eV from the clean slab and the free adsorbate.", "series": ["Core levels of the products of the adsorption of the compounds MMe3 on Si₀.₅Ge₀.₅(100)-(2×1), with one Cl on each dimer atom, changing the central atom M", "Core levels of the products of the adsorption of InMe3 on the Cl-ended (100) faces of Si and Ge, changing the share of Ge", "Core levels of the products of the adsorption of InMe3 on Si₀.₅Ge₀.₅(100), changing how the surface is ended"], "slab": "The slab was cut from the bulk crystal, with 7 atomic layers and an H-capped back. The lowest 2 layers and their H are held. Here its cell has 28 Si, 28 Ge, 25 H, 8 Cl, In and 3 C in all, on 1.22 nm², which makes 0.82 of the added species per nm². The alloy is one random arrangement, with each layer half Ge and every dimer Si–Ge, whereas Ge gathers at a real face.", "definition": "A binding energy is the energy that takes one electron out of that atom's core shell, with the other electrons relaxed and the nuclei held, as in the main line of an X-ray photoelectron spectrum (XPS). It counts from the clean face's vacuum level, with the substrate's own lines held where they are on the clean face, as spectra are aligned in practice. A measured spectrum counts from the sample's Fermi level, and so lies several eV lower, so it's the distances between the lines here, the substrate's included, that compare with one. A shift is this line less the other, so that a positive one is a higher binding energy. Its initial-state part is the change in the depth of the shell's Kohn–Sham level without a hole, and its final-state part is the rest, which is negative where the hole is better screened. Satellites, multiplets and vibrations are left out.", "method": "Plane-wave PAW DFT in VASP 6.6.1, in r²SCAN, HSE06 and PBEsol, all on that one structure, with a cutoff of 450 eV, real-space projectors, Gaussian smearing of 0.05 eV, a shifted 2×2 mesh, and the Coulomb kernel cut off across the vacuum. The PAW files are Si_GW, Ge_d, H, Cl_GW, In_d and C. Each energy is the difference of two self-consistent total energies, with and without the hole (ΔSCF). The hole is spherical and has no spin, and the rest of the core is frozen. The runs have no spin. The electron leaves the slab. Our own classical correction turns the thin slab, with a hole in every cell, into a thick solid with one hole. It treats the hole as a charge in a layered dielectric (after Komsa and Pasquarello, Phys. Rev. Lett. 110, 095505, 2013), whose permittivity is the slab's own answer to a field in r²SCAN. With a hole the bands' fillings are held, with few or no empty bands, so VASP's warnings of too few bands and of their order are expected. The energy is minimised until a step gains under 3 meV, or for at most 16 steps (twice, if those still gain over 30), in PBEsol from the ground state's orbitals, and then in each other functional from the last one's. That aims at the state which grows out of the ground state, though where the hole pulls an empty level down, electrons can drift into it. Ge's 3d shell is in the valence, so a hole in its 3p shell stands in for one in 3d. HSE06 took one point of that mesh, plus r²SCAN's change from there to the whole mesh. Charges are Bader's, from critic2, and count the hole's own. They're only a rough guide to a shift, since a hole makes its atom's basin swell, and the border between two atoms of one element moves easily. So a species' gain of Bader electrons overstates what the hole draws from the slab, most of all where its atom is bonded to the surface. A bond here is a distance within about 0.4 Å of the sum of two covalent radii.", "scale": "The calculation gives only differences, so each functional is made to match one measured line of each element, which no shift depends on: In 3d5/2 at 443.9 eV from the Fermi level in indium (as given by the X-Ray Data Booklet), with HSE06 made to match r²SCAN on InMe3 gas instead; C 1s at 290.84 eV in CH4 gas (as given by Wang and Chong, 2025); Si 2p3/2 at 107.1 eV in SiH4 gas (our estimate from the 107.3 eV that Ozaki et al., 2016 give for Si 2p, which we take for the doublet's centre); Cl 2p3/2 at 207.39 eV in HCl gas (as given by Beach, 1985); Ge 3d5/2 at 36.85 eV in GeH4 gas (our estimate from the unresolved doublet's 36.9 eV in Perry and Jolly, 1973, on a later calibration). ", "known_errors": "Our lab check was on bare and ended faces of Si, Ge, diamond and SiC, small organic molecules on Si and Ge, and bare III–V faces. r²SCAN missed 31 measured shifts between two lines of one element in one sample by 0.12 eV on average, or 25% of their mean size (HSE06 by 0.12 eV and PBEsol by 0.14 eV), and by 0.6 at most, and had the right sign in 24 of the 25 of 0.2 eV or more. It missed 6 distances between lines of unlike elements by 0.17 eV on average, or 0.06% (HSE06 by 0.16 eV and PBEsol by 0.24 eV), and by 0.3 at most. In a change of those from one species or surface to another it missed by 0.23 eV, or 25% of the changes' mean size. That met our own marks. It had no case like this one, with such a species on this sort of substrate, so these values' errors may be larger. The scale of In is set in a metallic crystal, and carries over to other materials less well. On such scales r²SCAN's binding energies of gases were off from measurements by -0.1 to +0.1 eV for Sn, -1.2 to -0.3 eV for Ti, -1.1 to -0.3 eV for Cr, +0.3 to +0.4 eV for Fe and +0.2 to +0.9 eV for Co (at most 0.3%), and no other element was tested. A distance between such a line and another element's has that error too, and shifts between like compounds should be surer. On the molecules by which we chose the PAW files, r²SCAN's shifts differed on average from those of all-electron PySCF, whose whole core relaxes, by 0.04 eV for In (2%; 3 molecules; 0.08 eV in the final-state part alone), 0.05 eV for C (1%; 10 molecules; 0.03 eV in the final-state part alone), 0.18 eV for Si (7%; 6 molecules; 0.11 eV in the final-state part alone), 0.09 eV for Cl (3%; 7 molecules; 0.03 eV in the final-state part alone) and 0.04 eV for Ge (1%; 5 molecules; 0.10 eV in the final-state part alone). In tests on a few insulators and semiconductors, a line moved by 0.03 eV on average and 0.16 at most with the holes twice as far apart, at the same coverage (21 holes, in PBEsol); by 0.03 eV on average and 0.10 at most with a thicker slab (9 holes, in PBEsol); by 0.01 eV on average and 0.08 at most with a finer k-mesh (15 holes, in PBEsol); by 0.03 eV on average and 0.13 at most with a cutoff of 600 eV and exact projectors (9 holes, in r²SCAN). Between our thin slabs of one compound, the distance of the substrate's own lines from each other varies by up to about 0.4 eV (0.7 in SrTiO₃). No shift of a surface species from a free molecule was checked against measurements, and such a one also has the error of the face's vacuum level. The lines are for this coverage, and include the field of the species in the other cells. In three PBEsol tests outside metals, a quarter of the coverage moved a line by 0.14 to 0.37 eV, or 14 to 27% of the species' change to the vacuum level. A line also depends on its structure: bonds 0.02 Å shorter moved one molecule's Hf 4f by 0.22 eV.", "substrate": {"about": "Its own lines are of a hole on one atom near the clean slab's middle, which is only 6 Å under its outermost atoms, moved by their initial-state shifts to the mean of that element's atoms there.", "binding_energy_eV": {"Si 2p3/2": {"r²SCAN": 105.31, "HSE06": 105.43, "PBEsol": 105.36}, "Ge 3d5/2": {"r²SCAN": 34.98, "HSE06": 35.11, "PBEsol": 34.96}}, "standard_deviation_of_those_atoms'_levels_in_r²SCAN_eV": {"Si": 0.14, "Ge": 0.1}, "electronic_permittivity_in_the_slab's_middle_in_r²SCAN": 12.6, "change_of_the_vacuum_level_from_the_clean_face's_in_r²SCAN_eV": -0.15}, "lines": [{"line": "In 3d5/2", "atom": "In1", "which_is": "In in CH3In, bonded to C, and to Cl and Si of the surface", "atoms_like_it_with_itself": 1, "bond_lengths_ang": {"C": [2.14], "surface Cl": [2.37], "surface Si": [2.62]}, "height_over_the_clean_face's_outermost_heavy_atom_ang": 0.7, "binding_energy_eV": {"r²SCAN": 450.27, "HSE06": 450.32, "PBEsol": 450.13}, "shifts": [{"from": "free InMe3's In bonded to 3 C", "eV": {"r²SCAN": -0.23, "HSE06": -0.17, "PBEsol": -0.38}, "initial-state_part_in_r²SCAN_eV": 1.79, "final-state_part_in_r²SCAN_eV": -2.02}], "in_r²SCAN": {"bader_charge_without_and_with_the_hole_e": [1.13, 1.32], "species'_gain_of_bader_electrons_with_the_hole": 0.64, "correction_for_the_hole's_images_already_included_eV": 2.88}}, {"line": "C 1s", "atom": "C2", "which_is": "C in CH3In, bonded to 3 H and In", "atoms_like_it_with_itself": 1, "bond_lengths_ang": {"H": [1.09, 1.09, 1.09], "In": [2.14]}, "height_over_the_clean_face's_outermost_heavy_atom_ang": 2.2, "binding_energy_eV": {"r²SCAN": 288.78, "HSE06": 288.84, "PBEsol": 288.85}, "shifts": [{"from": "free InMe3's C bonded to 3 H and In", "eV": {"r²SCAN": -0.57, "HSE06": -0.55, "PBEsol": -0.63}, "initial-state_part_in_r²SCAN_eV": 1.18, "final-state_part_in_r²SCAN_eV": -1.75}], "in_r²SCAN": {"bader_charge_without_and_with_the_hole_e": [-0.43, -1.19], "species'_gain_of_bader_electrons_with_the_hole": 0.42, "correction_for_the_hole's_images_already_included_eV": 3.09}}, {"line": "C 1s", "atom": "C3", "which_is": "C in C2H6 (which has no bond to the surface), bonded to 3 H and C", "atoms_like_it_with_itself": 2, "bond_lengths_ang": {"H": [1.09, 1.09, 1.09], "C": [1.52]}, "height_over_the_clean_face's_outermost_heavy_atom_ang": 3.8, "binding_energy_eV": {"r²SCAN": 289.7, "HSE06": 289.71, "PBEsol": 289.67}, "shifts": [{"from": "free InMe3's C bonded to 3 H and In", "eV": {"r²SCAN": 0.35, "HSE06": 0.32, "PBEsol": 0.2}, "initial-state_part_in_r²SCAN_eV": 0.56, "final-state_part_in_r²SCAN_eV": -0.21}], "in_r²SCAN": {"bader_charge_without_and_with_the_hole_e": [0.04, -1.12], "species'_gain_of_bader_electrons_with_the_hole": 0.13, "range_of_the_like_atoms'_initial-state_shifts_from_this_one_eV": [0.0, 0.2], "correction_for_the_hole's_images_already_included_eV": 3.57}}, {"line": "Si 2p3/2", "atom": "Si4", "which_is": "surface Si bonded to Si and 2 Ge, and to In of the species", "atoms_like_it_with_itself": 1, "bond_lengths_ang": {"Si": [2.37], "Ge": [2.41, 2.46], "species In": [2.62]}, "height_over_the_clean_face's_outermost_heavy_atom_ang": -1.9, "binding_energy_eV": {"r²SCAN": 105.1, "HSE06": 105.24, "PBEsol": 105.2}, "shifts": [{"from": "the substrate's own line", "eV": {"r²SCAN": -0.21, "HSE06": -0.19, "PBEsol": -0.16}, "initial-state_part_in_r²SCAN_eV": -0.17, "final-state_part_in_r²SCAN_eV": -0.04}], "in_r²SCAN": {"bader_charge_without_and_with_the_hole_e": [0.12, -0.83], "correction_for_the_hole's_images_already_included_eV": 2.6}}, {"line": "Cl 2p3/2", "atom": "Cl5", "which_is": "surface Cl bonded to In of the species", "atoms_like_it_with_itself": 1, "bond_lengths_ang": {"species In": [2.37]}, "height_over_the_clean_face's_outermost_heavy_atom_ang": 1.5, "binding_energy_eV": {"r²SCAN": 203.24, "HSE06": 203.25, "PBEsol": 203.28}, "in_r²SCAN": {"bader_charge_without_and_with_the_hole_e": [-0.61, 0.07], "correction_for_the_hole's_images_already_included_eV": 3.03}}], "agreement_of_the_functionals": {"shifts_whose_sign_they_agree_on": 4, "shifts_whose_sign_they_disagree_on": 0, "their_mean_span": "0.12 eV, or 35% of the shifts' mean size"}, "clean_face's_top_atoms'_binding_energies_in_r²SCAN_eV": ["Cl bonded to Ge, 0.1 Å deep: 204.16", "Si bonded to Cl and 3 Ge, 2.0 Å deep: 106.12", "Cl bonded to Si, 0.1 Å deep: 204.76", "Si bonded to Cl, Si and 2 Ge, 2.1 Å deep: 106.08", "Si bonded to Cl, 2 Si and Ge, 2.1 Å deep: 106.07"], "structure": {"about": "In Å, with z along the outward normal. The atoms with lines are numbered, and the rest of the species and the slab's nearest atoms follow.", "cell_ang": [[11.067, 0.0, 0.0], [0.0, 11.067, 0.0], [0.0, 0.0, 26.0]], "atoms": ["In1 0.00 0.00 0.00", "C2 1.50 0.06 1.52", "C3 -1.13 -2.40 3.16", "Si4 -0.08 -0.41 -2.59", "Cl5 -2.20 0.22 0.85", "H 1.32 0.94 2.14", "H 2.49 0.12 1.07", "H 1.41 -0.84 2.11", "H -0.75 -1.38 3.25", "H -0.90 -2.93 4.08", "H -2.22 -2.32 3.08", "C -0.54 -3.11 1.95", "H -0.80 -2.61 1.02", "H 0.54 -3.19 2.00", "H -0.94 -4.13 1.86", "Si 0.81 1.28 -3.99", "Ge -1.89 -1.40 -3.83", "Ge 1.61 -2.19 -2.75", "Cl 4.87 0.03 -0.75", "Cl -0.61 5.48 -0.80", "Cl -3.42 -2.92 -0.66", "Cl 2.13 -2.71 -0.69", "Cl 1.93 2.68 -0.75", "Cl -3.40 2.99 -0.69"]}, "run_times": ["the ground state of a slab in VASP, in PBEsol and then r²SCAN, with its answer to a field (93 atoms): 981 s on 16 vCPUs (AMD EPYC).", "the ground state of a slab in VASP, in PBEsol and then r²SCAN and then HSE06 (93 atoms): 1,366 s on 16 vCPUs (Intel Xeon).", "a core hole of a slab in VASP, in PBEsol and then r²SCAN, 5 runs (93 atoms): 415 to 651 s each on 16 vCPUs (AMD EPYC, Intel Xeon).", "a core hole of a slab in VASP, in PBEsol and then r²SCAN and then HSE06, 5 runs (93 atoms): 1,042 to 1,302 s each on 16 vCPUs (AMD EPYC, Intel Xeon)."]}